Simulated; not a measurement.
{"formula": "LaPdCuGa2", "space_group": "P4/nmm", "property": "electric field gradients and quadrupole couplings", "method": {"name": "r²SCAN", "program": "our DFT code", "known_error": "In our tests on 74 crystals, 83 quadrupole couplings of various elements lay typically 10% from the measured ones, and within 25% four times in five, though small ones can be far off."}, "notes": ["The gradients are for atoms at rest. Vzz is the tensor's principal value of largest size. A coupling is the size of eQVzz/h, for the isotope's tabulated quadrupole moment Q (Stone, IAEA, INDC(NDS)-0833, 2021). A site's number counts its element's sites in the structure's order.", "The gradient at Pd is what is left of large parts that cancel. In our repeats of gradients over 0.3 × 10²¹ V/m² that passed our other checks, our DFT code's and VASP's sizes differed by over a quarter at 3 of 36 sites of Pd and 12 of 55 of Pt."], "caution": "Some of these results are doubtful; see the notes after them.", "structure": {"origin_choice": 2, "cell": {"a": 4.36, "c": 10.032}, "sites": [["La", "2c", 0.25, 0.25, 0.2442], ["Pd", "2c", 0.25, 0.25, 0.6314], ["Cu", "2a", 0.75, 0.25, 0], ["Ga", "2b", 0.75, 0.25, 0.5], ["Ga", "2c", 0.25, 0.25, 0.8819]], "relaxed_in": "r²SCAN", "starting_structure": "a calculated one, made by putting other elements into a structure from the Materials Project or the Crystallography Open Database and relaxing it with the learned potential PET-OMat"}, "values": {"sites": {"La": {"Vzz_1e21_V_per_m2": 6.97, "asymmetry": 0.0, "isotope": "139La", "quadrupole_coupling_size_MHz": 34.7, "highest_NQR_line_MHz": 7.44}, "Pd": {"Vzz_1e21_V_per_m2": -0.87, "asymmetry": 0.0, "isotope": "105Pd", "quadrupole_coupling_size_MHz": 13.8, "highest_NQR_line_MHz": 4.15}, "Cu": {"Vzz_1e21_V_per_m2": 1.24, "asymmetry": 0.0, "Vzz_axis": "along c", "isotope": "63Cu", "quadrupole_coupling_size_MHz": 6.59, "highest_NQR_line_MHz": 3.29}, "Ga1": {"Vzz_1e21_V_per_m2": -2.11, "asymmetry": 0.0, "isotope": "69Ga", "quadrupole_coupling_size_MHz": 8.72, "highest_NQR_line_MHz": 4.36}, "Ga2": {"Vzz_1e21_V_per_m2": null}}}, "ground_state": {"method": "r²SCAN", "program": "our DFT code", "energy_above_hull_meV_per_atom": 17, "magnetic_order": "none"}, "notes_on_the_results": {"notes": ["In 10²¹ V/m², Vzz comes out as +0.09 (asymmetry 0.00) at Ga2. That isn't given as a value, since it changes much with the k-points.", "By Löwdin's projections, Cu's d orbitals hold 9.70 electrons, and dxy + dx²−y² − (dxz + dyz)/2 − dz² is 0.00, with z along the axis of Vzz. These counts move charge from anions to cations, so they compare only between sites with like neighbours, and to about 0.03 electron. A positive imbalance makes Vzz more positive, but uneven p orbitals, which aren't counted, often outweigh it.", "At La, Pd and Ga1, a coarser mesh of k-points may change the gradient by up to a quarter, or by 0.04 × 10²¹ V/m² where it is small."]}, "run_times": {"this_property": ["Our DFT code, r²SCAN single point with electric field gradients (10 atoms, 2,028 k-points): 19 s on 16 vCPUs (AMD EPYC).", "Our DFT code, r²SCAN single point with electric field gradients (10 atoms, 968 k-points): 43 s on 4 vCPUs (AMD EPYC).", "Our DFT code, r²SCAN single point (10 atoms, 486 k-points): 34 s on 4 vCPUs (AMD EPYC).", "Together these used 10 vCPU-minutes."]}}